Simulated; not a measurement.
{"formula": "C11H8O3", "space_group": "P-1", "property": "spin–orbit splittings at the band edges", "method": {"name": "r²SCAN with spin–orbit coupling", "program": "dft", "known_error": "In our tests on 11 semiconductors with no atom heavier than tellurium, r²SCAN's split-off energies were typically 5% under the measured ones (in Carrier and Wei, arXiv:cond-mat/0403409), while its gaps are usually too narrow, and its spin splittings have had only one test against measurement (Sakano et al., arXiv:1205.3005)."}, "notes": ["The bands, and so the gap, were made self-consistent with spin–orbit coupling, with no atom moved.", "The crystal has an inversion, which with time reversal keeps every level twofold, so no band's spins are split.", "Coordinates of k are in the reciprocal axes of the conventional cell.", "The remaining notes are on the crystal's structure and ground state.", "In a crystal of molecules, the gap in r²SCAN+rVV10 was typically 35 to 45% narrower than by G₀W₀ in our tests."], "structure": {"cell": {"a": 6.612, "b": 6.738, "c": 10.07, "alpha": 72.6, "beta": 85.02, "gamma": 68.63}, "sites": [["C", "2i", 0.0205, 0.1905, 0.3445], ["C", "2i", 0.0656, 0.7439, 0.9341], ["C", "2i", 0.0733, 0.2989, 0.6844], ["C", "2i", 0.0872, 0.2664, 0.8342], ["C", "2i", 0.1048, 0.7159, 0.0811], ["C", "2i", 0.1445, 0.2039, 0.1141], ["C", "2i", 0.1903, 0.1672, 0.253], ["C", "2i", 0.1946, 0.7518, 0.6998], ["C", "2i", 0.234, 0.7217, 0.8389], ["C", "2i", 0.2825, 0.2246, 0.8919], ["C", "2i", 0.3756, 0.724, 0.5989], ["H", "2i", 0.055, 0.17, 0.452], ["H", "2i", 0.093, 0.6511, 0.357], ["H", "2i", 0.3559, 0.1242, 0.287], ["H", "2i", 0.4028, 0.8811, 0.5528], ["H", "2i", 0.3976, 0.6754, 0.8781], ["H", "2i", 0.339, 0.6731, 0.5135], ["H", "2i", 0.4284, 0.2174, 0.8327], ["H", "2i", 0.473, 0.3996, 0.3496], ["O", "2i", 0.2292, 0.2744, 0.6085], ["O", "2i", 0.285, 0.6822, 0.1273], ["O", "2i", 0.3165, 0.1901, 0.0259]], "relaxed_in": "r²SCAN+rVV10", "starting_structure": "a measured one from the Crystallography Open Database"}, "values": {"r²SCAN_gap_without_the_coupling_eV": 2.79, "r²SCAN_gap_with_the_coupling_eV": 2.79, "valence_top_at": "zone-boundary point k = (0.5, 0, 0)", "conduction_bottom_at": "near k = (0.29, 0.42, 0.04)", "valence_spin_splitting_meV": 0, "valence_spin_splitting_coefficient_α_eV_Å": 0, "conduction_spin_splitting_meV": 0, "conduction_spin_splitting_coefficient_α_eV_Å": 0}, "ground_state": {"method": "r²SCAN+rVV10", "program": "dft", "energy_above_hull_meV_per_atom": 250, "magnetic_order": "none"}, "notes_on_the_results": {"notes": ["Without the coupling, neither edge is a threefold level that lies clear of the other bands, so no split-off energy is given.", "The remaining notes are on the crystal's structure and ground state.", "Its volume ends 9% smaller than in the measured structure from which it began. The calculation leaves out thermal and zero-point expansion."]}, "run_times": {"this_property": ["r²SCAN single point, 2 runs (44 atoms): 8 s (24 k-points) and 23 s (120 k-points) on 16 vCPUs (Intel Xeon).", "r²SCAN single point with band energies, 3 runs (44 atoms, 24 k-points): from 6 s (bands at 46 k-points) to 21 s (bands at 45 k-points) on 16 vCPUs, summing to 48 s.", "r²SCAN+SOC single point with band energies (44 atoms, 24 k-points, with a search for the band edges over many further k-points): 39 s on 16 vCPUs (Intel Xeon).", "Together these used 31 vCPU-minutes."]}}